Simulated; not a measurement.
{"material": "amorphous AlTaO₄ on Ge₇Sn", "family": "amorphous insulators on silicon, germanium and other cubic channels", "design": {"channel": "Ge7Sn", "host": "Al", "guest": "Ta", "share": 0.5, "nitrogen": 0}, "what": "one periodic stack of amorphous AlTaO₄ and Ge₇Sn(001), with two interfaces", "formula": "Al23Sn12Ta23Ge76O108", "method": "A stack is periodic, with two abrupt interfaces on Ge₇Sn(001), and has no native oxide, interlayer, hydrogen or fixed charge. The insulator has just enough extra anions to take the electrons of the faces' cut bonds. The channel is an unstrained, ordered cell of eight atoms, and not a random alloy. The insulator was melted and quenched between the faces by the learned potential PET-MAD, with every mass set to 25 u, under restraints that keep the channel whole, its back bonds free of anions, the anions apart and the film unpolarised. Then r²SCAN relaxed it for up to about eight steps at one k-point, with the channel's inner planes held, and lined up the two sides by the potentials at their atoms. The insulator's edges are medians over 6 cells of the glass alone, which PET-MAD quenched and r²SCAN relaxed. They are from PBE0 with 1/ε∞ of exact exchange, in one snapshot of PET-MAD's zero-point and 300 K vibrations. The channel's edges are HSE06's at r²SCAN's lattice, with the valence edge raised as spin–orbit coupling raises r²SCAN's. The code is our DFT code, but for the channel's lattice and spin–orbit shift and the glass's ε∞, which are VASP's.", "check_against_measurements": {"summary": "This method failed its check, against internal photoemission from one group on 12 channels and photoemission from seven groups on silicon. Between channels, a change in the insulator's conduction edge over the channel's valence edge was 0.68 eV off (root mean square), where 0.5 was allowed and predicting no change gives 0.70. A change of insulator was 0.69 eV off for electrons, against 0.64, and 0.87 for holes, against 0.92. Without silica, both were about twice as far off as predicting no change. Against internal photoemission, the conduction edges of insulators other than silica lay 0.5 eV too low on silicon, on average, and 0.5 eV too high on germanium. Barriers for holes were 0.7 eV too high on average, and Al₂O₃'s and HfO₂'s on silicon 0.9 to 2.3 eV too high. Nine of the alloy channels weren't compared, SiGe among them. The channel's gap, which the barrier for electrons subtracts, is unchecked, as are the density, the permittivity and the bonds.", "properties": {}}, "caveats": ["The potential feels no long-range field, and it sets where the ions near the interface end up, and so the interface's dipole. Melting eight pairs again in r²SCAN moved their mean barriers by up to 0.7 eV, and the standard errors leave that out.", "A stack has a gap if r²SCAN gives it over 0.3 eV at its one k-point. The others are averaged in, and the mean is unsound if they are the majority.", "By our own rule, a cell is partly crystallised if its cations' strongest Bragg peak is over half a perfect crystal's. Glassy ones have 0.15 to 0.4 of it, and some lie between.", "The hybrid's gaps of these glasses can miss those of real films by about 2 eV either way. Silica's is 9.9 eV against a measured 8.9 (Afanas'ev and Stesmans, 2000)."], "caution": "Some of these results are doubtful; see the notes after them.", "against_photoemission": "This very pair wasn't compared. In the check's Al₂O₃ on Ge₇Sn, the insulator's conduction edge over the channel's valence edge is within 0.1 eV of one group's measured value, and the barrier for holes is 0.97 eV above what follows from that group's gap of the insulator. This design may miss by another amount.", "this_stack": {"electron_barrier_ev": 3.096, "hole_barrier_ev": 3.246, "r2scan_gap_at_one_k_point_ev": 0.204}, "mean_of_all_stacks": {"electron_barrier_ev": 2.465, "hole_barrier_ev": 3.878, "percent_with_a_gap": 80.0}, "partly_crystallised": false, "strongest_bragg_peak_of_the_cations": 0.221, "mean_atom_of_the_channel_faces": {"bonds_to_insulator_anions": 1.875, "bonds_to_insulator_cations": 0.0, "bonds_along_the_face": 0.125, "share_with_under_four_bonds": 0.062}, "largest_force_left_ev_angstrom": 0.247, "quench_ps": 13.8, "structure_from_learned_potential": {"lattice_angstrom": [[11.592, 0.0, 0.0], [0.0, 11.592, 0.0], [0.0, 0.0, 33.69]], "sites_fractional": [["Ge", 0.0083, 0.8999, 0.4671], ["Ge", 0.2533, 0.2788, 0.4307], ["Ge", 0.9963, 0.4685, 0.4302], ["Ge", 0.2765, 0.7833, 0.432], ["Ge", 0.5054, 0.9648, 0.4422], ["Ge", 0.7925, 0.267, 0.4285], ["Ge", 0.4705, 0.4723, 0.4281], ["Ge", 0.7704, 0.7938, 0.4405], ["Ge", 0.1229, 0.3706, 0.3819], ["Sn", 0.3851, 0.118, 0.3969], ["Ge", 0.1187, 0.895, 0.3911], ["Sn", 0.3714, 0.6302, 0.3844], ["Ge", 0.6335, 0.3742, 0.3901], ["Sn", 0.9127, 0.0841, 0.3959], ["Ge", 0.6303, 0.8749, 0.3897], ["Sn", 0.8773, 0.6352, 0.396], ["Ge", 0.9963, 0.2435, 0.3439], ["Ge", 0.2517, 0.0012, 0.3464], ["Ge", 0.0071, 0.757, 0.3469], ["Ge", 0.244, 0.4973, 0.3418], ["Ge", 0.5058, 0.2515, 0.3473], ["Ge", 0.752, 0.0006, 0.3467], ["Ge", 0.5098, 0.7573, 0.3438], ["Ge", 0.7501, 0.5043, 0.3468], ["Ge", 0.125, 0.125, 0.3025], ["Ge", 0.375, 0.375, 0.3025], ["Ge", 0.125, 0.625, 0.3025], ["Ge", 0.375, 0.875, 0.3025], ["Ge", 0.625, 0.125, 0.3025], ["Ge", 0.875, 0.375, 0.3025], ["Ge", 0.625, 0.625, 0.3025], ["Ge", 0.875, 0.875, 0.3025], ["Ge", 0.0041, 0.9959, 0.2609], ["Ge", 0.2459, 0.2541, 0.2609], ["Ge", 0.0041, 0.4959, 0.2609], ["Ge", 0.2459, 0.7541, 0.2609], ["Ge", 0.5041, 0.9959, 0.2609], ["Ge", 0.7459, 0.2541, 0.2609], ["Ge", 0.5041, 0.4959, 0.2609], ["Ge", 0.7459, 0.7541, 0.2609], ["Ge", 0.125, 0.375, 0.2165], ["Sn", 0.375, 0.125, 0.2165], ["Ge", 0.125, 0.875, 0.2165], ["Sn", 0.375, 0.625, 0.2165], ["Ge", 0.625, 0.375, 0.2165], ["Sn", 0.875, 0.125, 0.2165], ["Ge", 0.625, 0.875, 0.2165], ["Sn", 0.875, 0.625, 0.2165], ["Ge", 0.0041, 0.2541, 0.172], ["Ge", 0.2459, 0.9959, 0.172], ["Ge", 0.0041, 0.7541, 0.172], ["Ge", 0.2459, 0.4959, 0.172], ["Ge", 0.5041, 0.2541, 0.172], ["Ge", 0.7459, 0.9959, 0.172], ["Ge", 0.5041, 0.7541, 0.172], ["Ge", 0.7459, 0.4959, 0.172], ["Ge", 0.125, 0.125, 0.1305], ["Ge", 0.375, 0.375, 0.1305], ["Ge", 0.125, 0.625, 0.1305], ["Ge", 0.375, 0.875, 0.1305], ["Ge", 0.625, 0.125, 0.1305], ["Ge", 0.875, 0.375, 0.1305], ["Ge", 0.625, 0.625, 0.1305], ["Ge", 0.875, 0.875, 0.1305], ["Ge", 0.9887, 0.0138, 0.0905], ["Ge", 0.2597, 0.2425, 0.0905], ["Ge", 0.0047, 0.4937, 0.0869], ["Ge", 0.24, 0.7607, 0.0876], ["Ge", 0.5096, 0.9927, 0.0893], ["Ge", 0.7367, 0.268, 0.0857], ["Ge", 0.4801, 0.5242, 0.0888], ["Ge", 0.7552, 0.7454, 0.0879], ["Ge", 0.1343, 0.3613, 0.0494], ["Sn", 0.3896, 0.1066, 0.038], ["Ge", 0.1068, 0.888, 0.0501], ["Sn", 0.3584, 0.6657, 0.0301], ["Ge", 0.6069, 0.4085, 0.0475], ["Sn", 0.8867, 0.1585, 0.0397], ["Ge", 0.6402, 0.8788, 0.0473], ["Sn", 0.8779, 0.6182, 0.0378], ["Ge", 0.0828, 0.2121, 0.9992], ["Ge", 0.1965, 0.0274, 0.0068], ["Ge", 0.979, 0.7939, 0.0012], ["Ge", 0.2529, 0.4773, 0.0036], ["Ge", 0.4745, 0.2945, 0.0052], ["Ge", 0.7738, 0.993, 0.0059], ["Ge", 0.5394, 0.7686, 0.9959], ["Ge", 0.708, 0.527, 0.9951], ["O", 0.201, 0.4796, 0.6045], ["O", 0.8821, 0.1225, 0.7511], ["Al", 0.3669, 0.0093, 0.7155], ["O", 0.1194, 0.7487, 0.8892], ["Ta", 0.113, 0.6358, 0.8404], ["O", 0.9924, 0.9737, 0.8956], ["O", 0.2303, 0.0878, 0.7016], ["Ta", 0.9335, 0.0176, 0.5796], ["O", 0.8976, 0.5562, 0.7546], ["O", 0.5067, 0.0808, 0.7198], ["O", 0.6257, 0.6496, 0.9808], ["Ta", 0.8798, 0.7142, 0.7705], ["O", 0.419, 0.3528, 0.6113], ["O", 0.3662, 0.3729, 0.4467], ["O", 0.1785, 0.528, 0.96], ["O", 0.9656, 0.4205, 0.6338], ["O", 0.3748, 0.7281, 0.6509], ["Ta", 0.2023, 0.6768, 0.9364], ["O", 0.3612, 0.6724, 0.9186], ["O", 0.0274, 0.4245, 0.5476], ["Al", 0.1882, 0.0921, 0.7529], ["O", 0.4084, 0.4288, 0.8295], ["Ta", 0.1615, 0.3914, 0.5183], ["O", 0.5587, 0.724, 0.699], ["O", 0.0966, 0.9818, 0.7694], ["Al", 0.5899, 0.6588, 0.749], ["O", 0.5675, 0.765, 0.787], ["O", 0.3386, 0.6824, 0.5661], ["O", 0.3383, 0.0904, 0.7651], ["Al", 0.4618, 0.7849, 0.9031], ["O", 0.8777, 0.7351, 0.8943], ["O", 0.901, 0.0697, 0.8207], ["Ta", 0.184, 0.7876, 0.7569], ["O", 0.8674, 0.9174, 0.4412], ["O", 0.2411, 0.9634, 0.9624], ["O", 0.9883, 0.3611, 0.7932], ["O", 0.534, 0.0716, 0.9097], ["O", 0.4851, 0.5507, 0.73], ["O", 0.2929, 0.8898, 0.7363], ["O", 0.327, 0.5043, 0.6751], ["O", 0.3442, 0.3638, 0.9795], ["Al", 0.869, 0.1839, 0.7016], ["O", 0.5103, 0.7473, 0.5202], ["Ta", 0.1361, 0.1079, 0.655], ["Al", 0.6132, 0.5304, 0.5908], ["O", 0.8973, 0.6164, 0.5862], ["O", 0.7335, 0.7799, 0.4905], ["Al", 0.9899, 0.8215, 0.9066], ["Al", 0.2702, 0.2871, 0.9371], ["O", 0.65, 0.304, 0.8954], ["Ta", 0.7712, 0.1931, 0.527], ["O", 0.2189, 0.2847, 0.8206], ["O", 0.673, 0.6649, 0.576], ["O", 0.925, 0.3284, 0.7072], ["Al", 0.8442, 0.624, 0.8625], ["O", 0.2714, 0.5081, 0.5233], ["O", 0.1277, 0.2276, 0.7508], ["O", 0.7706, 0.7539, 0.6461], ["Al", 0.6953, 0.7906, 0.6919], ["Al", 0.2465, 0.5174, 0.718], ["O", 0.9558, 0.5117, 0.8603], ["Ta", 0.2726, 0.3241, 0.6099], ["O", 0.8433, 0.309, 0.5528], ["O", 0.2473, 0.6621, 0.7313], ["O", 0.8245, 0.2756, 0.8402], ["O", 0.7246, 0.2299, 0.4759], ["O", 0.6497, 0.1352, 0.5554], ["O", 0.2509, 0.7327, 0.9853], ["Ta", 0.1588, 0.3636, 0.7786], ["O", 0.2973, 0.1527, 0.6247], ["O", 0.7326, 0.4562, 0.9512], ["O", 0.1676, 0.2838, 0.4757], ["O", 0.4381, 0.185, 0.829], ["O", 0.7405, 0.7086, 0.7349], ["O", 0.0302, 0.7547, 0.7437], ["Al", 0.627, 0.0658, 0.6846], ["O", 0.1126, 0.4481, 0.7171], ["O", 0.5815, 0.5475, 0.7919], ["Ta", 0.3812, 0.5234, 0.8784], ["O", 0.0469, 0.7695, 0.9547], ["O", 0.2305, 0.2909, 0.5559], ["Ta", 0.6066, 0.6788, 0.8314], ["Ta", 0.4293, 0.6119, 0.5208], ["Al", 0.4118, 0.0506, 0.6247], ["Al", 0.0427, 0.3751, 0.6776], ["Al", 0.6531, 0.4535, 0.9061], ["O", 0.3832, 0.8762, 0.4516], ["O", 0.7078, 0.076, 0.97], ["O", 0.5587, 0.2566, 0.9652], ["Al", 0.947, 0.998, 0.7749], ["O", 0.4977, 0.3137, 0.7627], ["O", 0.7293, 0.1725, 0.6875], ["O", 0.0946, 0.66, 0.5393], ["O", 0.7931, 0.1189, 0.901], ["O", 0.1642, 0.7398, 0.6166], ["O", 0.5134, 0.5152, 0.5522], ["O", 0.3835, 0.9577, 0.6659], ["Al", 0.4593, 0.4599, 0.7759], ["O", 0.213, 0.56, 0.8828], ["O", 0.4411, 0.6395, 0.8473], ["O", 0.3692, 0.9023, 0.8968], ["O", 0.8726, 0.8932, 0.9831], ["O", 0.0612, 0.0911, 0.5993], ["O", 0.015, 0.2463, 0.8745], ["O", 0.4582, 0.0147, 0.9923], ["O", 0.3039, 0.4338, 0.7581], ["Al", 0.1079, 0.6562, 0.4879], ["Al", 0.3496, 0.2944, 0.8461], ["O", 0.5544, 0.5474, 0.6379], ["Al", 0.9514, 0.3649, 0.8462], ["O", 0.1486, 0.2852, 0.654], ["O", 0.5864, 0.7794, 0.8745], ["O", 0.3595, 0.9376, 0.5925], ["Ta", 0.7964, 0.7476, 0.5932], ["O", 0.5633, 0.0631, 0.6301], ["O", 0.4868, 0.5535, 0.4719], ["O", 0.9275, 0.8586, 0.5796], ["Ta", 0.929, 0.1089, 0.8746], ["O", 0.3313, 0.1527, 0.9335], ["O", 0.5038, 0.8362, 0.9513], ["O", 0.6445, 0.1267, 0.7925], ["O", 0.7386, 0.4489, 0.5959], ["O", 0.1436, 0.5172, 0.8057], ["Ta", 0.2862, 0.8514, 0.6313], ["O", 0.0066, 0.7448, 0.4649], ["O", 0.1269, 0.2759, 0.9545], ["O", 0.9789, 0.7029, 0.8204], ["O", 0.5783, 0.967, 0.4878], ["O", 0.9919, 0.1201, 0.6776], ["O", 0.2053, 0.7445, 0.8106], ["O", 0.2488, 0.7019, 0.4757], ["O", 0.887, 0.076, 0.5288], ["O", 0.8083, 0.0567, 0.6093], ["Ta", 0.456, 0.6043, 0.6748], ["Ta", 0.1962, 0.6258, 0.5796], ["O", 0.5048, 0.4914, 0.911], ["O", 0.0827, 0.5087, 0.4732], ["O", 0.7708, 0.3307, 0.764], ["Al", 0.6643, 0.0276, 0.5926], ["Al", 0.8976, 0.4098, 0.7518], ["O", 0.6844, 0.8922, 0.5669], ["Ta", 0.4872, 0.1646, 0.7769], ["Ta", 0.3935, 0.0051, 0.9393], ["Al", 0.6231, 0.8482, 0.5177], ["O", 0.8637, 0.8779, 0.7719], ["O", 0.7731, 0.6833, 0.8171], ["O", 0.8968, 0.3647, 0.4498], ["O", 0.6894, 0.9346, 0.6894], ["Ta", 0.7875, 0.1993, 0.793], ["O", 0.7061, 0.5557, 0.8718], ["O", 0.1605, 0.9441, 0.6482], ["Ta", 0.8964, 0.4506, 0.5862], ["Ta", 0.6449, 0.17, 0.9267], ["O", 0.3176, 0.352, 0.8931]]}, "structure_after_r2scan": {"lattice_angstrom": [[11.592, 0.0, 0.0], [0.0, 11.592, 0.0], [0.0, 0.0, 33.69]], "sites_fractional": [["Ge", 0.9999, 0.8836, 0.4666], ["Ge", 0.25, 0.2787, 0.4314], ["Ge", 0.991, 0.4615, 0.4296], ["Ge", 0.2693, 0.7791, 0.4326], ["Ge", 0.4999, 0.9624, 0.44], ["Ge", 0.7876, 0.2624, 0.4283], ["Ge", 0.4651, 0.4766, 0.4303], ["Ge", 0.7578, 0.7867, 0.4379], ["Ge", 0.1198, 0.3659, 0.3823], ["Sn", 0.3813, 0.1197, 0.398], ["Ge", 0.1167, 0.8942, 0.3891], ["Sn", 0.3669, 0.6282, 0.3835], ["Ge", 0.6303, 0.3756, 0.3894], ["Sn", 0.9067, 0.0832, 0.3947], ["Ge", 0.6253, 0.8735, 0.3882], ["Sn", 0.8768, 0.6323, 0.3973], ["Ge", 0.994, 0.2395, 0.3437], ["Ge", 0.2521, 0.0008, 0.346], ["Ge", 0.0045, 0.7545, 0.3467], ["Ge", 0.2399, 0.4933, 0.3419], ["Ge", 0.503, 0.251, 0.3473], ["Ge", 0.7492, 0.9978, 0.3457], ["Ge", 0.5066, 0.7556, 0.3433], ["Ge", 0.7508, 0.5047, 0.3466], ["Ge", 0.125, 0.125, 0.3025], ["Ge", 0.375, 0.375, 0.3025], ["Ge", 0.125, 0.625, 0.3025], ["Ge", 0.375, 0.875, 0.3025], ["Ge", 0.625, 0.125, 0.3025], ["Ge", 0.875, 0.375, 0.3025], ["Ge", 0.625, 0.625, 0.3025], ["Ge", 0.875, 0.875, 0.3025], ["Ge", 0.0041, 0.9959, 0.2609], ["Ge", 0.2459, 0.2541, 0.2609], ["Ge", 0.0041, 0.4959, 0.2609], ["Ge", 0.2459, 0.7541, 0.2609], ["Ge", 0.5041, 0.9959, 0.2609], ["Ge", 0.7459, 0.2541, 0.2609], ["Ge", 0.5041, 0.4959, 0.2609], ["Ge", 0.7459, 0.7541, 0.2609], ["Ge", 0.125, 0.375, 0.2165], ["Sn", 0.375, 0.125, 0.2165], ["Ge", 0.125, 0.875, 0.2165], ["Sn", 0.375, 0.625, 0.2165], ["Ge", 0.625, 0.375, 0.2165], ["Sn", 0.875, 0.125, 0.2165], ["Ge", 0.625, 0.875, 0.2165], ["Sn", 0.875, 0.625, 0.2165], ["Ge", 0.0041, 0.2541, 0.172], ["Ge", 0.2459, 0.9959, 0.172], ["Ge", 0.0041, 0.7541, 0.172], ["Ge", 0.2459, 0.4959, 0.172], ["Ge", 0.5041, 0.2541, 0.172], ["Ge", 0.7459, 0.9959, 0.172], ["Ge", 0.5041, 0.7541, 0.172], ["Ge", 0.7459, 0.4959, 0.172], ["Ge", 0.125, 0.125, 0.1305], ["Ge", 0.375, 0.375, 0.1305], ["Ge", 0.125, 0.625, 0.1305], ["Ge", 0.375, 0.875, 0.1305], ["Ge", 0.625, 0.125, 0.1305], ["Ge", 0.875, 0.375, 0.1305], ["Ge", 0.625, 0.625, 0.1305], ["Ge", 0.875, 0.875, 0.1305], ["Ge", 0.9886, 0.0111, 0.0906], ["Ge", 0.2479, 0.2525, 0.0917], ["Ge", 0.0011, 0.4957, 0.0871], ["Ge", 0.2395, 0.757, 0.0864], ["Ge", 0.5072, 0.9945, 0.0899], ["Ge", 0.7348, 0.2673, 0.0858], ["Ge", 0.4775, 0.5256, 0.088], ["Ge", 0.7526, 0.7455, 0.0878], ["Ge", 0.124, 0.358, 0.047], ["Sn", 0.3821, 0.098, 0.0368], ["Ge", 0.1014, 0.8798, 0.0497], ["Sn", 0.349, 0.656, 0.0273], ["Ge", 0.5998, 0.4023, 0.0467], ["Sn", 0.8815, 0.1512, 0.0401], ["Ge", 0.6326, 0.8742, 0.046], ["Sn", 0.8713, 0.6141, 0.0355], ["Ge", 0.074, 0.204, 0.999], ["Ge", 0.1855, 0.0214, 0.0073], ["Ge", 0.9764, 0.7863, 0.9981], ["Ge", 0.248, 0.4661, 0.0013], ["Ge", 0.4696, 0.2841, 0.0042], ["Ge", 0.7726, 0.9848, 0.0063], ["Ge", 0.5296, 0.7584, 0.996], ["Ge", 0.6983, 0.5187, 0.9938], ["O", 0.1839, 0.4687, 0.6028], ["O", 0.8648, 0.0784, 0.7454], ["Al", 0.3451, 0.9653, 0.7087], ["O", 0.1, 0.7144, 0.8834], ["Ta", 0.0919, 0.5935, 0.8359], ["O", 0.972, 0.9377, 0.8894], ["O", 0.2073, 0.0431, 0.6948], ["Ta", 0.914, 0.9969, 0.5753], ["O", 0.874, 0.5119, 0.7494], ["O", 0.4828, 0.0414, 0.7142], ["O", 0.6198, 0.6439, 0.9801], ["Ta", 0.8584, 0.6702, 0.7648], ["O", 0.4171, 0.3367, 0.6049], ["O", 0.3612, 0.3753, 0.4468], ["O", 0.1726, 0.5091, 0.9569], ["O", 0.9361, 0.3894, 0.6311], ["O", 0.3505, 0.6903, 0.6455], ["Ta", 0.1901, 0.6551, 0.9314], ["O", 0.3459, 0.6491, 0.9103], ["O", 0.0089, 0.4103, 0.5453], ["Al", 0.1659, 0.0461, 0.7465], ["O", 0.3911, 0.3854, 0.8249], ["Ta", 0.1507, 0.3801, 0.5203], ["O", 0.5334, 0.685, 0.6957], ["O", 0.0746, 0.9364, 0.7629], ["Al", 0.5676, 0.6143, 0.7444], ["O", 0.5464, 0.7227, 0.7818], ["O", 0.2981, 0.7008, 0.5669], ["O", 0.3151, 0.0453, 0.759], ["Al", 0.4446, 0.7669, 0.9023], ["O", 0.8613, 0.6977, 0.8894], ["O", 0.8772, 0.0229, 0.815], ["Ta", 0.1659, 0.7377, 0.7491], ["O", 0.8614, 0.904, 0.4407], ["O", 0.2296, 0.9517, 0.9639], ["O", 0.9668, 0.3186, 0.7885], ["O", 0.5211, 0.0524, 0.9109], ["O", 0.4574, 0.5092, 0.7252], ["O", 0.2708, 0.8442, 0.7284], ["O", 0.3106, 0.4457, 0.6678], ["O", 0.3388, 0.3528, 0.9777], ["Al", 0.854, 0.1403, 0.6962], ["O", 0.4861, 0.7556, 0.5212], ["Ta", 0.1228, 0.0827, 0.6471], ["Al", 0.5901, 0.518, 0.5858], ["O", 0.8813, 0.5905, 0.5845], ["O", 0.7137, 0.7651, 0.4869], ["Al", 0.9718, 0.7869, 0.9013], ["Al", 0.2625, 0.2696, 0.9367], ["O", 0.6483, 0.2833, 0.8951], ["Ta", 0.7526, 0.1693, 0.5241], ["O", 0.1975, 0.2454, 0.8174], ["O", 0.6588, 0.6482, 0.5703], ["O", 0.9048, 0.286, 0.703], ["Al", 0.8273, 0.5905, 0.8558], ["O", 0.2441, 0.5129, 0.5255], ["O", 0.1094, 0.1836, 0.7465], ["O", 0.7516, 0.7192, 0.6434], ["Al", 0.6711, 0.7519, 0.6883], ["Al", 0.2311, 0.4667, 0.7121], ["O", 0.9334, 0.4708, 0.8549], ["Ta", 0.2708, 0.3204, 0.6136], ["O", 0.8328, 0.2768, 0.5518], ["O", 0.2337, 0.6136, 0.723], ["O", 0.8053, 0.2268, 0.8347], ["O", 0.7132, 0.2204, 0.4734], ["O", 0.6292, 0.1176, 0.5527], ["O", 0.2435, 0.7182, 0.9779], ["Ta", 0.138, 0.3195, 0.7744], ["O", 0.2905, 0.141, 0.6241], ["O", 0.7153, 0.4484, 0.9493], ["O", 0.1674, 0.2766, 0.4769], ["O", 0.4134, 0.1423, 0.8241], ["O", 0.7176, 0.6637, 0.7294], ["O", 0.0122, 0.7051, 0.7376], ["Al", 0.6062, 0.0298, 0.6809], ["O", 0.0929, 0.4075, 0.7128], ["O", 0.5644, 0.5046, 0.786], ["Ta", 0.3634, 0.4887, 0.8727], ["O", 0.0335, 0.7498, 0.9503], ["O", 0.2202, 0.2877, 0.5589], ["Ta", 0.5825, 0.6385, 0.8268], ["Ta", 0.398, 0.6263, 0.5198], ["Al", 0.3962, 0.0291, 0.6207], ["Al", 0.0177, 0.3402, 0.6735], ["Al", 0.6377, 0.4326, 0.9043], ["O", 0.3801, 0.8692, 0.4492], ["O", 0.7045, 0.0689, 0.9705], ["O", 0.5518, 0.2436, 0.9641], ["Al", 0.9265, 0.9532, 0.7695], ["O", 0.4763, 0.2694, 0.7579], ["O", 0.7125, 0.1315, 0.6842], ["O", 0.0656, 0.6584, 0.537], ["O", 0.772, 0.0815, 0.8972], ["O", 0.1362, 0.7175, 0.6181], ["O", 0.4725, 0.5275, 0.5532], ["O", 0.3678, 0.9202, 0.6582], ["Al", 0.4398, 0.4159, 0.7718], ["O", 0.1968, 0.5268, 0.8781], ["O", 0.4177, 0.5946, 0.837], ["O", 0.3534, 0.887, 0.8977], ["O", 0.8683, 0.8854, 0.9817], ["O", 0.0398, 0.0786, 0.5922], ["O", 0.9933, 0.2073, 0.8702], ["O", 0.4483, 0.9907, 0.9947], ["O", 0.2834, 0.388, 0.7537], ["Al", 0.1019, 0.644, 0.4873], ["Al", 0.3295, 0.2546, 0.8424], ["O", 0.5389, 0.5253, 0.6345], ["Al", 0.9285, 0.3231, 0.8415], ["O", 0.1268, 0.2574, 0.6496], ["O", 0.5547, 0.7415, 0.8689], ["O", 0.3604, 0.9232, 0.5846], ["Ta", 0.7829, 0.7232, 0.591], ["O", 0.5472, 0.0413, 0.628], ["O", 0.4677, 0.5628, 0.4734], ["O", 0.9089, 0.8369, 0.5781], ["Ta", 0.9051, 0.0716, 0.8689], ["O", 0.3279, 0.1377, 0.939], ["O", 0.4912, 0.8197, 0.9498], ["O", 0.6216, 0.0807, 0.786], ["O", 0.7127, 0.43, 0.5854], ["O", 0.1232, 0.4733, 0.8021], ["Ta", 0.2812, 0.8211, 0.6185], ["O", 0.0096, 0.7301, 0.4589], ["O", 0.119, 0.2629, 0.9537], ["O", 0.9557, 0.659, 0.8152], ["O", 0.5748, 0.9622, 0.4851], ["O", 0.9769, 0.0818, 0.6706], ["O", 0.1822, 0.6983, 0.8032], ["O", 0.2456, 0.6969, 0.4778], ["O", 0.863, 0.0479, 0.5239], ["O", 0.7923, 0.0432, 0.6054], ["Ta", 0.4316, 0.5701, 0.6703], ["Ta", 0.1623, 0.6142, 0.5784], ["O", 0.4876, 0.465, 0.906], ["O", 0.0791, 0.4983, 0.4719], ["O", 0.7493, 0.2849, 0.7595], ["Al", 0.6477, 0.0112, 0.5903], ["Al", 0.8745, 0.3654, 0.7475], ["O", 0.6713, 0.8773, 0.5645], ["Ta", 0.4632, 0.1202, 0.772], ["Ta", 0.383, 0.9859, 0.9409], ["Al", 0.6108, 0.8409, 0.5157], ["O", 0.8438, 0.8336, 0.7628], ["O", 0.7511, 0.6466, 0.811], ["O", 0.8904, 0.3594, 0.4495], ["O", 0.6617, 0.8951, 0.6844], ["Ta", 0.766, 0.1512, 0.787], ["O", 0.6868, 0.5261, 0.8665], ["O", 0.1603, 0.9293, 0.6293], ["Ta", 0.8735, 0.424, 0.5828], ["Ta", 0.6362, 0.1496, 0.9261], ["O", 0.3024, 0.3182, 0.8893]]}, "definitions": "The barrier for holes is the channel's valence edge less the insulator's, and that for electrons is the insulator's conduction edge less the channel's. By our own rule, the glass's valence edge passes over one filled level for every 20 anions, which in oxides usually puts it 0.2 to 0.7 eV under the highest, and with nitrogen can put it further. Its conduction edge passes over up to as many empty levels that are spread over fewer than ten atoms.", "notes_on_the_results": {"caveats": ["The channel has next to no gap in this calculation, and any that the real one has would lower the barrier for electrons."]}, "run_times": ["r²SCAN and HSE06 on the channel's crystal in our DFT code (8 atoms): 55 s on 16 vCPUs (Intel Xeon).", "melt, quench and vibrations of the glass with PET-MAD, 6 runs (108 atoms): 1,697 to 1,790 s each on 4 vCPUs (AMD EPYC).", "r²SCAN relaxation of the glass in our DFT code, 6 runs (108 atoms): 125 to 575 s each on 16 vCPUs (AMD EPYC).", "levels of the glass in our DFT code, once with HSE06 and twice with dielectric-dependent PBE0, 6 runs (108 atoms): 189 to 618 s each on 16 vCPUs (AMD EPYC, Intel Xeon).", "melt and quench of the insulator on the channel with PET-MAD, 10 runs (242 atoms): 576 to 2,138 s each on 16 vCPUs (AMD EPYC, Intel Xeon).", "r²SCAN relaxation of the stack in our DFT code, 10 runs (242 atoms): 226 to 485 s each on 16 vCPUs (AMD EPYC, Intel Xeon)."]}